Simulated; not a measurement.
{"material": "amorphous SiO₂/largely crystalline HfO₂ with an oxide layer of 75% Nb and 25% Dy", "family": "dipole layers between amorphous silica and largely crystalline hafnia", "design": {"dopant": "Dy", "codopant": "Nb", "share": 75}, "added_cations_1e14_per_cm2": {"Dy": 1.81, "Nb": 5.44}, "method": "Learned potentials made this structure. NEP89 quenched the two films, and PET-MAD relaxed them, and then, with every mass set to 25 u, melted the middle of the stack at 5000 K, held it at 3200 K for 4.5 ps, cooled it to 1400 K in 9 ps and then to 100 K, and relaxed it. r²SCAN in our DFT code at 500 eV (PAW, Γ point, dipole correction) then relaxed it for up to 12 steps, towards 0.12 eV/Å. Atoms tagged 0 stayed where the potentials put them, and those tagged 2 moved as one body. The undoped stacks' and crystalline oxides' values were calculated beforehand in our DFT code, with the same PAW files. A threshold shift is the vacuum step of a blank, which is the same stack with a layer of HfO₂, less this stack's. The learned potential is poor for open 4f shells, so it melted Y in place of Dy, and only the DFT relaxation tells the two apart. There Dy is trivalent, with its 4f electrons held in the core, so their levels are left out of the gap.", "check_against_measurements": "This method missed its check: for six elements, differences between mean shifts were 0.32 V off, where 0.25 was allowed and predicting no change gives 0.44. That supports a large change's direction, and not its size. The other quantities are unchecked. Measured with Dy alone, in other stacks: about −0.25 V from a 1 nm cap, of which an unknown share reached the interface (Van Elshocht et al., Journal of Vacuum Science and Technology B 27, 209, 2009). No measured shift was compared for Nb.", "limits": "There is no silicon channel, gate metal or fixed charge, and the layer was put at the interface by hand. The potentials have no explicit long-range electrostatics. PET-MAD's energies favour large dipoles more than r²SCAN's do, so it probably exaggerates differences between layers. The slab's free faces can set its gap. The melt's height is fixed by an assumed volume for each oxide, which the added thickness mostly repeats.", "note": "This is one small glass. Its step scatters from glass to glass by 0.6 to 1.2 V, depending on the layer, so only the mean of many is a prediction. A state's shares are as our DFT code divides it among the atoms, and another division would give other shares.", "caution": "Some of these results are doubtful; see the notes after them.", "zero_of_the_shifts": "The blank only adds HfO₂ to HfO₂, which should shift nothing, yet its vacuum step lies 0.26 ± 0.05 V from that of the stack with no layer, for an unknown cause. So the zero of these shifts is unsure by about that much, and those from the blank were mostly more negative than the measured ones. This layer's mean shift is negative from the blank and positive from the stack with no layer, so the calculation doesn't show which way it moves a threshold.", "threshold_shift_of_all_cells_V": {"mean": -0.151, "standard_error": 0.07, "cells": 128, "mean_from_the_stack_with_no_layer": 0.113}, "r2SCAN": {"vacuum_step_hafnia_less_silica_eV": -1.703, "slab_gap_eV": 3.296, "highest_filled_state_shares": {"O": 0.94, "Si": 0.0, "Hf": 0.05, "Nb": 0.01, "Dy": 0.0}, "lowest_empty_state_shares": {"O": 0.32, "Si": 0.0, "Hf": 0.06, "Nb": 0.62, "Dy": 0.0}, "threshold_shift_V": 0.32, "largest_force_left_eV_per_angstrom": 0.134, "dopants": {"Dy": {"effective_coordination_number": 4.79, "oxygen_bond_angstrom": 2.202, "share_of_its_oxygens_on_Si": 0.33, "share_of_its_oxygens_on_Hf": 0.44}, "Nb": {"effective_coordination_number": 4.51, "oxygen_bond_angstrom": 1.909, "share_of_its_oxygens_on_Si": 0.04, "share_of_its_oxygens_on_Hf": 0.77}}, "Si_O_Si_bridges": 46, "oxygens_on_one_Si": 4, "O_O_bonds": 0}, "structure_from_the_learned_potentials": {"cell_angstrom": [10.5, 10.5, 30.0], "elements": "O O O O O O O O Si O Si O O O Si O Si O O Si O Si O O Si Si Si O O O Si O O O Si O Si O O O Si O O O O O O O O Si Si Si Si O Si O O O O Si O O Si O Si O Si O O O Si Si Hf O O Hf Hf O O O O Hf O O O O O Hf O Hf O O O O Hf O O Hf O Hf O Hf O O O O O O Hf O O O O Hf Hf Hf O Hf O O Hf O O O Hf O Hf O O O Hf Hf O O Hf O Hf O O O Hf O Hf O O O O Nb Nb Nb O O O O O O O O O Nb O Dy O O O O Nb Nb Dy O", "tags": "00101010110110110010100000011110010101010110100010100010111100111010101121212222121221211112112121121212221122221211212211212212212211211112121111111111111111111111111111", "positions_angstrom": [[5.346, 7.885, 5.666], [6.791, 5.822, 6.066], [5.802, 0.234, 10.058], [0.037, 2.566, 6.882], [6.255, 6.476, 12.128], [3.437, 4.273, 8.3], [8.663, 5.686, 12.543], [1.665, 0.792, 5.913], [3.647, 9.028, 11.301], [7.419, 2.114, 10.516], [1.586, 2.216, 6.676], [7.406, 5.186, 10.166], [0.435, 9.47, 10.4], [2.336, 8.826, 7.412], [7.328, 0.686, 9.694], [1.757, 3.355, 10.132], [7.77, 0.373, 6.514], [4.191, 5.452, 6.042], [6.829, 3.891, 12.38], [1.474, 7.513, 7.888], [5.316, 1.774, 12.11], [8.383, 5.905, 6.336], [7.542, 0.557, 8.11], [5.347, 9.317, 7.862], [9.937, 8.491, 6.126], [5.214, 8.133, 8.977], [2.143, 9.734, 6.051], [9.437, 7.842, 13.953], [4.937, 8.728, 12.219], [3.884, 8.378, 9.834], [9.906, 0.077, 11.005], [5.153, 6.782, 8.061], [8.458, 3.424, 8.201], [0.281, 3.529, 12.264], [2.932, 2.97, 9.115], [3.438, 0.135, 11.173], [5.375, 6.476, 6.464], [7.513, 8.795, 12.498], [8.534, 5.994, 7.961], [2.307, 8.334, 11.83], [9.028, 3.075, 6.703], [7.686, 1.456, 13.123], [9.857, 4.364, 9.946], [8.937, 9.77, 6.215], [0.113, 7.076, 11.694], [9.098, 7.178, 5.589], [3.725, 9.862, 5.61], [1.899, 6.135, 7.108], [8.471, 10.254, 10.33], [8.52, 4.809, 9.071], [6.318, 8.04, 11.722], [2.922, 4.879, 6.87], [5.168, 9.394, 6.233], [10.449, 7.977, 7.58], [8.738, 9.257, 13.46], [0.84, 8.941, 5.346], [6.42, 8.073, 10.081], [10.331, 1.591, 10.6], [9.771, 10.168, 12.596], [0.243, 3.205, 10.72], [6.382, 10.398, 5.8], [2.355, 1.893, 8.062], [1.062, 8.04, 10.828], [4.197, 2.329, 9.847], [6.844, 2.323, 12.045], [8.192, 1.866, 6.006], [4.655, 1.128, 10.8], [2.261, 3.598, 6.078], [1.498, 7.253, 9.482], [8.988, 4.465, 5.851], [9.907, 6.555, 13.033], [7.301, 5.297, 11.787], [3.966, 2.441, 24.228], [7.321, 7.69, 20.911], [2.677, 4.194, 24.598], [3.018, 9.345, 20.516], [1.3, 4.193, 23.128], [0.178, 9.443, 22.832], [7.958, 5.936, 22.638], [7.952, 9.438, 22.637], [0.235, 5.742, 14.172], [3.963, 9.441, 24.229], [9.457, 8.028, 17.272], [5.431, 5.942, 22.831], [5.117, 7.691, 24.649], [6.762, 4.198, 20.915], [2.704, 9.441, 22.646], [4.232, 3.181, 15.696], [9.291, 4.171, 20.756], [3.058, 6.048, 20.557], [1.115, 0.937, 17.428], [7.922, 7.69, 24.59], [6.741, 0.698, 21.008], [3.628, 1.414, 16.275], [1.3, 7.694, 23.13], [9.283, 0.77, 20.806], [2.672, 0.691, 24.6], [0.317, 4.23, 19.398], [4.122, 7.747, 20.655], [3.968, 5.941, 24.226], [9.703, 6.204, 19.364], [6.552, 4.193, 23.123], [10.335, 4.2, 17.254], [10.363, 7.694, 24.653], [5.119, 4.192, 24.651], [2.674, 7.694, 24.602], [4.193, 0.634, 20.804], [1.575, 4.275, 21.059], [9.211, 9.441, 24.221], [2.708, 5.945, 22.645], [0.181, 2.444, 22.832], [5.427, 9.444, 22.833], [6.598, 7.982, 17.126], [9.213, 2.442, 24.222], [8.003, 9.508, 17.022], [0.268, 0.58, 19.341], [5.114, 0.693, 24.653], [2.959, 2.476, 20.561], [7.921, 0.694, 24.586], [10.361, 0.692, 24.65], [0.464, 7.693, 18.772], [1.77, 9.406, 18.826], [7.924, 4.195, 24.599], [4.252, 10.024, 18.557], [6.544, 0.693, 23.121], [7.955, 2.45, 22.638], [8.097, 9.554, 20.564], [0.184, 5.944, 22.837], [10.366, 4.191, 24.652], [1.59, 0.627, 20.931], [1.298, 0.693, 23.128], [9.213, 5.94, 24.224], [7.597, 5.796, 15.834], [1.326, 7.014, 16.913], [6.547, 7.693, 23.12], [1.539, 7.71, 20.872], [5.488, 4.066, 19.138], [1.738, 5.862, 18.988], [5.414, 4.21, 17.067], [2.706, 2.439, 22.646], [8.025, 5.842, 20.454], [5.428, 2.444, 22.833], [8.213, 2.456, 20.506], [3.417, 3.655, 14.045], [4.424, 6.547, 16.13], [7.034, 9.956, 18.886], [2.727, 9.245, 15.985], [2.942, 6.016, 17.179], [6.222, 6.21, 16.926], [5.526, 0.756, 19.367], [6.782, 2.348, 19.048], [2.58, 4.394, 16.486], [9.699, 2.446, 18.986], [6.551, 0.389, 16.412], [1.608, 2.619, 19.188], [8.29, 9.948, 14.869], [0.556, 2.287, 15.275], [4.204, 5.835, 18.696], [6.937, 5.584, 18.721], [2.82, 10.48, 17.161], [4.347, 2.294, 18.948], [9.759, 6.166, 16.141], [9.824, 9.171, 19.636], [9.254, 0.502, 17.493], [5.894, 2.548, 14.794], [8.464, 2.558, 15.915], [7.272, 1.426, 15.051], [10.129, 2.26, 16.814], [1.35, 3.822, 13.995], [4.096, 4.209, 20.654]]}, "structure_after_r2SCAN": {"cell_angstrom": [10.5, 10.5, 30.0], "elements": "O O O O O O O O Si O Si O O O Si O Si O O Si O Si O O Si Si Si O O O Si O O O Si O Si O O O Si O O O O O O O O Si Si Si Si O Si O O O O Si O O Si O Si O Si O O O Si Si Hf O O Hf Hf O O O O Hf O O O O O Hf O Hf O O O O Hf O O Hf O Hf O Hf O O O O O O Hf O O O O Hf Hf Hf O Hf O O Hf O O O Hf O Hf O O O Hf Hf O O Hf O Hf O O O Hf O Hf O O O O Nb Nb Nb O O O O O O O O O Nb O Dy O O O O Nb Nb Dy O", "tags": "00101010110110110010100000011110010101010110100010100010111100111010101121212222121221211112112121121212221122221211212211212212212211211112121111111111111111111111111111", "positions_angstrom": [[5.346, 7.885, 5.666], [6.791, 5.822, 6.066], [5.78, 0.239, 10.059], [0.037, 2.566, 6.882], [6.281, 6.558, 12.16], [3.437, 4.273, 8.3], [8.651, 5.689, 12.566], [1.665, 0.792, 5.913], [3.596, 9.02, 11.287], [7.344, 2.168, 10.456], [1.586, 2.216, 6.676], [7.419, 5.247, 10.158], [0.443, 9.594, 10.361], [2.336, 8.826, 7.412], [7.295, 0.714, 9.682], [1.754, 3.374, 10.116], [7.77, 0.373, 6.514], [4.191, 5.452, 6.042], [6.725, 3.965, 12.297], [1.474, 7.513, 7.888], [5.299, 1.762, 12.125], [8.383, 5.905, 6.336], [7.542, 0.557, 8.11], [5.347, 9.317, 7.862], [9.937, 8.491, 6.126], [5.214, 8.133, 8.977], [2.143, 9.734, 6.051], [9.333, 7.943, 13.926], [4.867, 8.724, 12.227], [3.873, 8.365, 9.829], [9.886, 0.158, 11.001], [5.153, 6.782, 8.061], [8.458, 3.424, 8.201], [0.371, 3.631, 12.282], [2.932, 2.97, 9.115], [3.407, 0.129, 11.165], [5.375, 6.476, 6.464], [7.415, 8.958, 12.543], [8.534, 5.994, 7.961], [2.239, 8.339, 11.806], [9.028, 3.075, 6.703], [7.703, 1.614, 13.064], [9.851, 4.4, 9.963], [8.937, 9.77, 6.215], [-0.082, 7.254, 11.593], [9.098, 7.178, 5.589], [3.725, 9.862, 5.61], [1.899, 6.135, 7.108], [8.45, 10.318, 10.347], [8.52, 4.809, 9.071], [6.288, 8.118, 11.743], [2.922, 4.879, 6.87], [5.168, 9.394, 6.233], [10.449, 7.977, 7.58], [8.677, 9.4, 13.47], [0.84, 8.941, 5.346], [6.406, 8.119, 10.101], [10.283, 1.683, 10.644], [9.749, 10.239, 12.584], [0.258, 3.27, 10.746], [6.382, 10.398, 5.8], [2.355, 1.893, 8.062], [0.995, 8.132, 10.78], [4.185, 2.336, 9.87], [6.789, 2.399, 11.983], [8.192, 1.866, 6.006], [4.629, 1.119, 10.809], [2.261, 3.598, 6.078], [1.466, 7.288, 9.486], [8.988, 4.465, 5.851], [9.838, 6.68, 12.967], [7.285, 5.361, 11.772], [4.013, 2.966, 24.219], [7.292, 8.174, 20.92], [2.724, 4.719, 24.589], [3.034, 9.848, 20.506], [1.348, 4.718, 23.119], [0.225, 9.968, 22.822], [8.005, 6.461, 22.628], [8.0, 9.963, 22.628], [0.3, 5.983, 14.068], [4.01, 9.966, 24.219], [9.562, 8.466, 17.154], [5.478, 6.467, 22.821], [5.164, 8.216, 24.64], [6.808, 4.703, 20.919], [2.751, 9.966, 22.636], [4.374, 3.623, 15.65], [9.32, 4.674, 20.73], [3.105, 6.579, 20.546], [1.257, 1.51, 17.605], [7.969, 8.214, 24.58], [6.762, 1.196, 21.016], [3.755, 1.859, 16.232], [1.347, 8.219, 23.12], [9.275, 1.197, 20.786], [2.719, 1.216, 24.59], [0.372, 4.792, 19.366], [4.165, 8.274, 20.6], [4.015, 6.466, 24.217], [9.74, 6.722, 19.369], [6.599, 4.717, 23.114], [10.304, 4.701, 17.242], [10.41, 8.218, 24.644], [5.166, 4.716, 24.641], [2.721, 8.219, 24.592], [4.23, 1.131, 20.826], [1.584, 4.785, 21.062], [9.258, 9.966, 24.211], [2.755, 6.47, 22.635], [0.228, 2.968, 22.823], [5.474, 9.968, 22.824], [6.712, 8.427, 17.213], [9.26, 2.967, 24.212], [8.07, 9.94, 17.024], [0.189, 0.888, 19.315], [5.161, 1.217, 24.643], [2.934, 3.051, 20.484], [7.968, 1.219, 24.576], [10.408, 1.217, 24.64], [0.486, 8.15, 18.648], [1.741, 9.844, 18.826], [7.971, 4.719, 24.589], [4.249, 10.522, 18.584], [6.591, 1.218, 23.111], [8.002, 2.975, 22.628], [8.05, 10.017, 20.553], [0.231, 6.469, 22.828], [10.413, 4.715, 24.642], [1.607, 1.24, 20.819], [1.345, 1.218, 23.118], [9.26, 6.465, 24.214], [7.637, 6.234, 15.843], [1.377, 7.394, 16.808], [6.594, 8.218, 23.11], [1.605, 8.232, 20.916], [5.532, 4.56, 19.16], [1.782, 6.445, 18.964], [5.471, 4.695, 17.071], [2.753, 2.964, 22.637], [8.064, 6.338, 20.453], [5.476, 2.968, 22.823], [8.293, 2.948, 20.508], [3.595, 4.019, 13.972], [4.495, 7.056, 16.135], [7.031, 10.477, 18.871], [2.665, 9.751, 16.043], [3.007, 6.447, 17.133], [6.274, 6.669, 16.935], [5.547, 1.263, 19.412], [6.853, 2.838, 19.068], [2.697, 4.859, 16.344], [9.896, 2.9, 19.056], [6.668, 0.802, 16.352], [1.889, 3.557, 18.947], [8.338, 10.16, 14.871], [0.817, 2.738, 15.406], [4.238, 6.295, 18.681], [6.984, 6.056, 18.732], [2.886, 11.005, 17.178], [4.408, 2.793, 18.956], [9.829, 6.597, 16.007], [9.733, 9.545, 19.581], [9.384, 0.922, 17.541], [6.101, 3.017, 14.824], [8.705, 2.854, 15.786], [7.403, 1.797, 14.984], [10.281, 2.75, 16.869], [1.508, 4.129, 13.935], [4.142, 4.736, 20.671]]}, "notes_on_the_results": {"known_limit": "Where our DFT code holds a lanthanide's 4f shell in the core, it uses pslibrary's PAW files with an added f projector. That projector was set by agreement with VASP, so a repeat in VASP isn't wholly independent. "}, "run_times": ["melt and quench of 2 cells with the learned potential PET-MAD, 64 runs (170 atoms): 2,602 to 6,623 s each on 4 vCPUs (AMD EPYC, Intel Xeon).", "r²SCAN relaxation in our DFT code, 128 runs (170 atoms): 112 to 731 s each on 16 vCPUs (AMD EPYC, Intel Xeon).", "HSE06 single point in our DFT code, 4 runs (170 atoms): 587 to 910 s each on 16 vCPUs (AMD EPYC, Intel Xeon)."]}